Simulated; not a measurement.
{"formula": "Ba2Ag2SbP", "space_group": "P-6m2", "property": "electric field gradients and quadrupole couplings", "method": {"name": "r²SCAN+rVV10", "program": "dft", "known_error": "In our tests on 74 crystals, 83 quadrupole couplings of various elements lay typically 10% from the measured ones, and within 25% four times in five, though small ones can be far off."}, "notes": ["The gradients are for atoms at rest. Vzz is the tensor's principal value of largest size. A coupling is the size of eQVzz/h, for the isotope's tabulated quadrupole moment Q (Stone, IAEA, INDC(NDS)-0833, 2021). A site's number counts its element's sites in the structure's order.", "Spin–orbit coupling is left out, which can move the gradients at and beside Sb. In our tests it moved some heavy elements' by next to nothing, and Bi's in Bi₂Se₃ by over half.", "The remaining notes are on the crystal's structure and ground state.", "The ground state's two gaps alone don't show whether spin–orbit coupling has inverted the bands.", "With spin–orbit coupling a gap in r²SCAN+rVV10 is usually too narrow, unless the bands are inverted, so it needn't be nearer the real one than the gap without."], "caution": "The crystal's structure or ground state is in some doubt; see the notes after the results.", "structure": {"cell": {"a": 4.683, "c": 9.009}, "sites": [["Ba", "2g", 0, 0, 0.2375], ["Ag", "1c", "1/3", "2/3", 0], ["Ag", "1f", "2/3", "1/3", 0.5], ["Sb", "1d", "1/3", "2/3", 0.5], ["P", "1e", "2/3", "1/3", 0]], "relaxed_in": "r²SCAN+rVV10", "starting_structure": "a calculated one from the Open Quantum Materials Database"}, "values": {"sites": {"Ba": {"Vzz_1e21_V_per_m2": -0.97, "asymmetry": 0.0, "isotope": "137Ba", "quadrupole_coupling_size_MHz": 5.51, "highest_NQR_line_MHz": 2.76}, "Ag1": {"Vzz_1e21_V_per_m2": 18.4, "asymmetry": 0.0}, "Ag2": {"Vzz_1e21_V_per_m2": 21.0, "asymmetry": 0.0}, "Sb": {"Vzz_1e21_V_per_m2": -9.52, "asymmetry": 0.0, "Vzz_axis": "along c", "isotope": "121Sb", "quadrupole_coupling_size_MHz": 125, "highest_NQR_line_MHz": 37.5}, "P": {"Vzz_1e21_V_per_m2": -6.02, "asymmetry": 0.0}}}, "ground_state": {"method": "r²SCAN+rVV10", "program": "dft", "energy_above_hull_meV_per_atom": 33, "magnetic_order": "none"}, "notes_on_the_results": {"notes": ["By Löwdin's projections, Sb's p orbital along the axis of Vzz holds 1.42 electrons, and the two across it 1.32 each on average. These counts move charge from anions to cations, so they compare only between sites with like neighbours, and to about 0.03 electron. In our tests an imbalance of under 0.2 electron followed the gradient poorly.", "The remaining notes are on the crystal's structure and ground state.", "In r²SCAN+rVV10, a gap as narrow as this crystal's is often half the real one, or less."]}, "run_times": {"this_property": ["r²SCAN+rVV10 single point with electric field gradients (6 atoms, 256 k-points): 13 s on 4 vCPUs (AMD EPYC).", "r²SCAN+rVV10 single point (6 atoms, 256 k-points): 17 s on 4 vCPUs (AMD EPYC).", "Together these used 2.0 vCPU-minutes."]}}